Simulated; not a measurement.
{"formula": "Mg4Zr3", "space_group": "I4/mmm", "property": "magnetic ground state among collinear orders", "method": {"name": "r²SCAN", "program": "dft", "known_error": "On metals with no moment on V to Ni or in an f shell in our tests, it told rightly whether a magnet has a net moment or is an antiferromagnet in 4 of 7, gave moments to 7 of 18 that have no magnetic order, and made weak magnets' moments several times too large. Its competing phases and elements may have used one too. Put on one zero, their energies agreed within 0.13 meV per atom in nine of ten, but about one magnetic run in fifty ended in another state."}, "notes": ["The moments are spins alone, and a site's is that within a sphere whose radius is about 0.4 of its atom's shortest bond.", "A label such as Zr1 counts that element's sites, in the structure's order.", "r²SCAN can give a metal moments that are too large, or that the real one lacks, and can choose the wrong order."], "caution": "Some of these results are doubtful; see the notes after them.", "structure": {"cell": {"a": 3.162, "c": 31.581}, "sites": [["Mg", "4e", 0, 0, 0.14], ["Mg", "4e", 0, 0, 0.4293], ["Zr", "2a", 0, 0, 0], ["Zr", "4e", 0, 0, 0.2856]], "relaxed_in": "r²SCAN", "starting_structure": "a calculated one from the Alexandria database"}, "values": {"magnetic_order": "ferromagnetic", "kind_of_order_is_decided_in_this_method": false, "net_moment_μB_per_formula_unit": 0.59, "magnetisation_T": 0.044, "site_moments_μB": {"Zr1": 0.55, "Zr2": -0.07}, "spin_polarisation_at_fermi_level_percent": -8, "list_of_orders": [{"order": "parallel spins", "energy_meV_per_magnetic_atom": 0}, {"order": "spins opposed in none of the Zr1–Zr1 pairs at 3.16 Å and all at 15.95 Å", "energy_meV_per_magnetic_atom": 1.1}, {"order": "spins opposed in half of the Zr1–Zr1 pairs at 3.16 Å and 1/4 at 15.95 Å (0.4 μB on Zr)", "energy_meV_per_magnetic_atom": 9.4}, {"order": "no moments", "energy_meV_per_magnetic_atom": 31}]}, "ground_state": {"method": "r²SCAN", "program": "dft", "energy_above_hull_meV_per_atom": 11}, "notes_on_the_results": {"notes": ["By their coarse meshes of k-points, the list's energies can be several meV off.", "The polarisation is averaged over about 0.1 eV, and is negative since it favours the minority spin.", "The magnetic order is undecided, since the lowest states are too close to rank with confidence. One of them has opposed spins and no net moment, and the values are for another.", "This is the lowest state found from six collinear starts. The list's distances and energies, per magnetic atom, are from rougher runs with fewer k-points, on the structure relaxed from parallel spins. With the full k-points, and relaxed only where that promised a gain, the best other state lies 2.3 meV per magnetic atom higher. The atoms that count as magnetic here are 1/3 of the Zr."]}}